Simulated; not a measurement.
{"title": "A matched pair for the selective deposition of HfO₂: Hf(NMe₂)₄, with AcOH as the inhibitor, on W(110) and on HfO₂", "precursor": "Hf(NMe₂)₄ [tetrakis(dimethylamido)hafnium]", "inhibitor": "AcOH [acetic acid]", "co-reactant": "H₂O [water]", "series": ["Selective deposition: Hf(NMe₂)₄ [tetrakis(dimethylamido)hafnium], after AcOH [acetic acid], on two surfaces. The first is each member in turn, and the second is amorphous HfO₂ with 6.7 OH per nm²", "Selective deposition: Hf(NMe₂)₄ [tetrakis(dimethylamido)hafnium], after each inhibitor, on two surfaces. The first is bare W(110), and the second is amorphous HfO₂ with 6.7 OH per nm²", "Selective deposition: Hf(NMe₂)₄ [tetrakis(dimethylamido)hafnium], after AcOH [acetic acid], on two surfaces. The first is bare W(110), and the second is each member in turn"], "method": "Plane-wave PAW DFT, on periodic slabs. Learned potentials quenched any glass and proposed the poses and paths, and r²SCAN+rVV10 refined the lowest, so it gives the structures, bond lengths and charges. The other functionals' energies are single points on those structures, with hybrids only where the slab has a gap. A lower pose or path may exist, and only a few sorts of first reaction were searched. On a layer those were up to three sorts at what is left of the surface, and one attack on the inhibitor.", "known_errors": "Such calculations failed our test of whether they predict a measured selectivity. A kinetic rule, which we fixed beforehand, turned their energies into a call of growth on one surface, on the other, or with no selectivity. It was right for 22 of 50 published cases (44%), where always saying “no selectivity” is right for 25. Of the 25 selective cases it got 6 and had 3 backwards, and it called 9 of the other 25 selective. Where all the functionals agreed it was right for 19 of 38. On 24 further cases it got 11, as does that same guess. This tests the slabs, the energies and that rule together, and says nothing of any one energy's accuracy. The simpler comparisons of rates that are given here weren't tested themselves, and neither they nor the methods' agreement should be read as a forecast of whether or where a film grows. Each surface is one small, ideal patch, which is taken to stay as it is. A rate is that of the most reactive site that was found, however scarce, so a face with few such sites can seem as reactive as one with many. Steps, grain boundaries, dirt, later reactions, the precursor's decomposition in the gas and the growth of nuclei are left out, so a ratio of first steps' rates isn't a film's selectivity. This method's transition states missed our check against measurements: r²SCAN+rVV10 put 18 of 19, mostly of small molecules on silicon and metals, lower against the gas than experiments do, and was off by 0.38 eV on average (76% of their mean size, or 3.7 decades in a rate at 250 °C), and rev-vdW-DF2 by 0.30 eV (59%). A second check judged r²SCAN+rVV10's mean errors by pass marks that we fixed beforehand. Its measurements are mostly of small molecules, and its desorptions mostly of weakly bound ones, near 200 K. The 55 free-energy barriers to desorption from metals were 22% off, mostly too high, which passes, but is no better than guessing one value for all (rev-vdW-DF2 was 30% off, mostly too low, and misses). Without Au and Ag r²SCAN+rVV10's error is 32%, which would miss. The 31 on bare oxides and graphite were 18% off, which passes (rev-vdW-DF2 was 29% off, and misses). The 20 prefactors of desorption were 1.5 decades off, mostly too high, which only just passes, but is no better than guessing one value for all. The 16 free-energy barriers to a first reaction on metals were 26% off, mostly too low, which misses (rev-vdW-DF2 was 26% off, mostly too low, and misses). The 14 free-energy barriers to a layer's decomposition on metals were 51% off, mostly too high, which misses, and is no better than guessing one value for all (rev-vdW-DF2 was 50% off, and misses). The worst was four times too high, in a perfect layer that left its fragments no free site, and 3 more layers gave no value. The 10 chances that a precursor reacts at a collision were 4.2 decades off, too high in 8, which misses, and is no better than guessing one value for all (rev-vdW-DF2 was 4.0 decades off, too high in 8, and misses). About half of those references are our estimates from the dose that saturates a face, whereas the calculation is for its best site. The 12 chances that H₂ or CH₄ reacts at a collision with a metal were 1.6 decades off, too high in 12, which passes (rev-vdW-DF2 was 1.0 decades off, too high in 10, and passes). The 43 full layers' densities were 27% off, which misses. On metals the outcome was right for 42 of 43 molecules that react on heating, and 18 of 27 that leave whole, which misses. Another 5 of its slowest cases hadn't ended. No rate was checked for a precursor of Mo, Ru or Hf, on a native oxide, or for any precursor on a layer.", "definitions": "Energies are electronic ones, in eV, with no zero-point term. A binding energy, a top and a reaction energy count from the surface and the molecule apart, and are negative where they lie lower. A reaction's top is its highest saddle, or what stands in for one, and its products may lie higher still. Its barrier is that top above the whole molecule's bound state, as it's given. No barrier was searched between that state and the gas or a path's start, so the desorption barrier is taken as the binding's size. A reaction's values are those of the site where its path was followed, and its product may lie lower at another. A table of the fastest reaction's rates takes each method's own fastest at each temperature. But on a layer each reaction's way in from the gas was followed too, and gives the top where it's the harder step. A layer's loss counts from the intact layer, with any co-reactant apart. It's that of one of the better-held molecules, so a weaker one may go sooner, and the last ones later. A method that has no value for it is given r²SCAN+rVV10's in the fates. Those and the uptakes are a freshly dosed layer's, before any co-reactant. A star marks what is bound to the surface, and ·H a molecule or ligand that has taken up a hydrogen.", "rates": {"about": "Rates are by transition-state theory, from each named method's energies on r²SCAN+rVV10's structures, with a value for each temperature. The spread is the range of the methods' logarithms. rev-vdW-DF2 and optB88-vdW are close kin, so their agreement shows little. Gases are ideal, with their translation, rigid rotation, symmetry number and spin. Calculated vibrations are r²SCAN+rVV10's harmonic ones, of the whole molecule and of the surface's light atoms that it engages. A small imaginary one counts as real, and any under 50 cm⁻¹ is raised to that. Estimated vibrations come from a rule of ours, which turns a gas's rigid motions into soft vibrations and is fitted to calculated ones, so their prefactors are only typical ones. On 919 calculated states, most of them outside that fit, it misses the free energy's thermal part by 12% on average (about 13-fold in a rate at 280 °C), and by far more with bulky ligands, so it's shifted to match a like calculated state where there is one. For a bulky precursor that is bonded or reacting on an insulator's layer, that shift instead comes from fits of ours to how tightly its structure is held, made on about 4,000 calculated states. With each face left out in turn, they miss those states' thermal part by 5% on average (about threefold in a rate at 250 °C). They're less sure in the most crowded states, and at a top that is no saddle. On a conductor's layer the same fits are used, and are less sure, since they were made on insulators. They're corrected there by half of their mean miss on the clean face, for that precursor or else for others. Every site is taken to cover 0.2 nm², to match the calculated one, to ignore its neighbours and to trap each molecule that strikes it while it's empty. Desorption follows from that by detailed balance. “At once” marks a constant over kT/h, about 10¹³ s⁻¹, where this theory fails and no spread is given. A reaction's rate is how fast an unreacted site is converted for good, if that were its only reaction. A product can fall back until its by-product leaves, or until a further step uses it up, which is assumed to take a second. Only the time that a site spends unreacted is counted, so a rate can exceed that step's. A reaction with no barrier, whose product lies below the bound molecule, is taken straight from the gas, with no wait as that molecule, so its rate is an upper limit. A layer's group that leaves as a molecule counts as lost only once it's in the gas. An H atom that splits off an arriving molecule on a metal is assumed not to return. The rate includes the wait for a molecule, so it can't exceed the collisions, and methods that all reach that limit may still differ on the barrier. Tunnelling, other conformers and a weakly bound molecule's free gliding are left out, so the spread isn't the whole error. These are single steps on an ideal face, and not rates of growth.", "celsius": [150, 250, 350], "pressures_Pa": {"precursor": 10, "inhibitor": 100, "co-reactant": 100}}, "surfaces": {"W(110)": {"is": "bare W(110)", "work_function_eV": {"r²SCAN+rVV10": 4.99}}, "HfO₂": {"is": "amorphous HfO₂ with 6.7 OH per nm²", "note": "This is one patch of 1.2 nm² of one glass, whose sites differ from each other and from other patches'.", "slab's_band_edges_from_the_vacuum_eV": {"r²SCAN+rVV10": {"highest_filled": -5.69, "lowest_empty": -1.4}, "HSE06-D3(BJ)": {"highest_filled": -6.39, "lowest_empty": -1.07}}}}, "precursor_on_the_clean_surfaces": {"W(110)": {"whole_molecule": {"held_by": "3 bonds between its Hf and the face's W and 3 bonds between its N and the face's W", "shortest_distances_Å": {"its Hf to the face's W": 2.97, "its N to the face's W": 2.3}, "its_most_stretched_bond": "Hf–N, by 7%", "bader_charge_of_the_bound_molecule_e": -0.37, "binding_energy_eV": {"r²SCAN+rVV10": -4.02, "rev-vdW-DF2": -3.41, "optB88-vdW": -3.36, "spread": "0.66 eV (16%)"}, "vibrations": "calculated", "desorption": {"log10_rate_constant_per_second": {"r²SCAN+rVV10": [-23.7, -14.6, -8.5], "rev-vdW-DF2": [-16.6, -8.8, -3.6], "optB88-vdW": [-15.9, -8.3, -3.2], "spread": [7.8, 6.3, 5.3]}}}, "fastest_reaction_by_r²SCAN+rVV10_at_250_C": {"equation": "Hf(NMe₂)₄ → C₈H₂₃HfN₄* + H*, by C–H scission", "sort": "scission of one of its C–H bonds", "lengths_at_its_top_Å": {"C–H, parting": 1.48}, "bader_charge_of_the_gas's_atoms_at_its_end_e": -1.24, "barrier_eV": {"r²SCAN+rVV10": 0.4, "rev-vdW-DF2": 0.37, "optB88-vdW": 0.44, "spread": "0.07 eV (18%)"}, "reaction_energy_eV": {"r²SCAN+rVV10": -4.89, "rev-vdW-DF2": -4.13, "optB88-vdW": -3.96, "spread": "0.93 eV (19%)"}, "vibrations": "calculated"}, "log10_rate_of_the_fastest_reaction_per_site_per_second": {"r²SCAN+rVV10": [4.1, 4.1, 4.0], "rev-vdW-DF2": [4.1, 4.1, 4.0], "optB88-vdW": [4.1, 4.1, 4.0], "spread": [0.0, 0.0, 0.0]}, "other_reactions": [{"equation": "Hf(NMe₂)₄ → Hf(NMe₂)₃* + NMe₂*", "doubts": ["Some of these results are doubtful; see the notes after them."], "r²SCAN+rVV10": {"reaction_energy_eV": -4.24}, "notes_on_the_results": {"doubts": ["At 250 °C its product mostly falls back.", "One of its bonds parts where no saddle was located, so its saddle is that of another stage."]}}]}, "HfO₂": {"cell": "1.19 nm², 105 atoms before the gas, 1×1 k-points and 540 eV", "doubts": ["Some of these results are doubtful; see the notes after them."], "whole_molecule": {"held_by": "1 bond between its Hf and the face's O, 1 bond between its N and the face's Hf and 1 hydrogen bond between its N and the face's H", "shortest_distances_Å": {"its Hf to the face's O": 2.13, "its N to the face's Hf": 2.33, "its N to the face's H": 1.88}, "its_most_stretched_bond": "Hf–N, by 11%", "bader_charge_of_the_bound_molecule_e": 0.07, "binding_energy_eV": {"r²SCAN+rVV10": -2.19, "rev-vdW-DF2": -1.83, "optB88-vdW": -2.14, "HSE06-D3(BJ)": -2.18, "ωB97M-V": -2.24, "spread": "0.41 eV (19%)"}, "vibrations": "calculated", "desorption": {"log10_rate_constant_per_second": {"r²SCAN+rVV10": [-2.5, 2.2, 5.5], "rev-vdW-DF2": [1.7, 5.7, 8.3], "optB88-vdW": [-1.9, 2.7, 5.9], "HSE06-D3(BJ)": [-2.4, 2.3, 5.5], "ωB97M-V": [-3.2, 1.7, 5.0], "spread": [4.9, 4.0]}}}, "fastest_reaction_by_r²SCAN+rVV10_at_250_C": {"equation": "O–H* + Hf(NMe₂)₄ → O–Hf(NMe₂)₃* + HNMe₂", "doubts": ["Some of these results are doubtful; see the notes after them."], "sort": "exchange of its NMe₂ with the face's O–H", "lengths_at_its_top_Å": {"O–H, parting": 1.1, "H–N, forming": 1.5, "Hf–O, forming": 2.56}, "barrier_eV": {"r²SCAN+rVV10": 0.13, "rev-vdW-DF2": 0.16, "optB88-vdW": 0.12, "HSE06-D3(BJ)": 0.13, "ωB97M-V": 0.11, "spread": "0.05 eV (38%)"}, "desorption_barrier_of_the_by_product_eV": {"r²SCAN+rVV10": 1.08, "rev-vdW-DF2": 0.94, "optB88-vdW": 1.08, "HSE06-D3(BJ)": 0.92, "ωB97M-V": 1.17, "spread": "0.25 eV (23%)"}, "vibrations": "calculated and estimated", "notes_on_the_results": {"doubts": ["Another proposed path, which might be lower, came to nothing in DFT."]}}, "log10_rate_of_the_fastest_reaction_per_site_per_second": {"r²SCAN+rVV10": [4.1, 4.1, 4.0], "rev-vdW-DF2": [4.1, 4.1, 3.9], "optB88-vdW": [4.1, 4.1, 4.0], "HSE06-D3(BJ)": [4.1, 4.1, 4.0], "ωB97M-V": [4.1, 4.1, 4.0], "spread": [0.0, 0.0, 0.1]}, "other_reactions": [{"equation": "Hf(NMe₂)₄ → HfC₈H₂₄N₄(H)*, with what it took from the face in brackets", "no_result": "DFT followed it, but its top, its product or its rate was unsound, so its values are left out. As calculated it wasn't clearly faster than those that are given, though it might be."}, {"equation": "Hf(NMe₂)₄ → Hf(NMe₂)₃* + NMe₂*", "no_result": "DFT followed it, but its top, its product or its rate was unsound, so its values are left out. As calculated it wasn't clearly faster than those that are given, though it might be."}], "notes_on_the_results": {"doubts": ["The face has rearranged under the bound molecule, in that 1 of its Hf–O bonds parted. The binding includes that, and no barrier to it was searched for."]}}}, "inhibitor_on_the_clean_surfaces": {"W(110)": {"doubts": ["Some of these results are doubtful; see the notes after them."], "whole_molecule": {"held_by": "1 bond between its C and the face's W and 3 bonds between its O and the face's W", "shortest_distances_Å": {"its C to the face's W": 2.2, "its O to the face's W": 2.11}, "its_most_stretched_bond": "C–O, by 21%", "bader_charge_of_the_bound_molecule_e": -1.06, "binding_energy_eV": {"r²SCAN+rVV10": -2.12, "rev-vdW-DF2": -1.82, "optB88-vdW": -1.83, "spread": "0.30 eV (14%)"}, "vibrations": "calculated", "desorption": {"log10_prefactor_per_second_at_250_C": 18.9, "log10_rate_constant_per_second": {"r²SCAN+rVV10": [-5.9, -1.2, 2.0], "rev-vdW-DF2": [-2.4, 1.7, 4.5], "optB88-vdW": [-2.5, 1.6, 4.4], "spread": [3.5, 2.9, 2.5]}}}, "fastest_reaction_by_r²SCAN+rVV10_at_250_C": {"equation": "AcOH → OAc* + H*, by O–H scission", "sort": "scission of its O–H bond", "lengths_at_its_top_Å": {"O–H, parting": 1.28}, "bader_charge_of_the_gas's_atoms_at_its_end_e": -1.18, "reaction_energy_eV": {"r²SCAN+rVV10": -3.07, "rev-vdW-DF2": -2.72, "optB88-vdW": -2.76, "spread": "0.35 eV (11%)"}, "vibrations": "calculated and estimated", "log10_prefactor_per_second_at_250_C": 15.1}, "other_reactions": [{"equation": "AcOH → C₂H₃O₂* + H*, by C–H scission", "doubts": ["Some of these results are doubtful; see the notes after them."], "r²SCAN+rVV10": {"reaction_energy_eV": -2.24}, "notes_on_the_results": {"doubts": ["Its reaction energy is that of a lower form of the product, to which no way was calculated."]}}], "notes_on_the_results": {"doubts": ["The bound molecule has a bond far longer than in the gas (C–O, by 21%), so it's only loosely called whole."]}}, "HfO₂": {"cell": "1.19 nm², 105 atoms before the gas, 1×1 k-points and 540 eV", "whole_molecule": {"held_by": "1 bond between its O and the face's Hf and 1 hydrogen bond between its H and the face's O", "shortest_distances_Å": {"its O to the face's Hf": 2.34, "its H to the face's O": 1.51}, "its_most_stretched_bond": "O–H, by 7%", "bader_charge_of_the_bound_molecule_e": -0.03, "binding_energy_eV": {"r²SCAN+rVV10": -1.33, "rev-vdW-DF2": -1.14, "optB88-vdW": -1.29, "HSE06-D3(BJ)": -1.31, "ωB97M-V": -1.31, "spread": "0.19 eV (14%)"}, "vibrations": "calculated", "desorption": {"log10_prefactor_per_second_at_250_C": 17.5, "log10_rate_constant_per_second": {"r²SCAN+rVV10": [2.5, 7.3], "rev-vdW-DF2": [4.8, 7.2, 8.9], "optB88-vdW": [3.0, 5.8, 7.7], "HSE06-D3(BJ)": [2.8, 5.6, 7.5], "ωB97M-V": [2.7, 5.6, 7.5]}}}, "fastest_reaction_by_r²SCAN+rVV10_at_250_C": {"equation": "OH* + AcOH → OAc* + H₂O", "sort": "condensation of its O–H with the face's O–H group", "lengths_at_its_top_Å": {"O–H, parting": 1.2, "H–O, forming": 1.23, "Hf–O, forming": 2.49}, "reaction_energy_with_the_by_product_in_the_gas_eV": {"r²SCAN+rVV10": -0.66, "rev-vdW-DF2": -0.55, "optB88-vdW": -0.63, "HSE06-D3(BJ)": -0.63, "ωB97M-V": -0.67, "spread": "0.12 eV (18%)"}, "desorption_barrier_of_the_by_product_eV": {"r²SCAN+rVV10": 0.53, "rev-vdW-DF2": 0.41, "optB88-vdW": 0.46, "HSE06-D3(BJ)": 0.51, "ωB97M-V": 0.46, "spread": "0.12 eV (23%)"}, "vibrations": "calculated and estimated", "log10_prefactor_per_second_at_250_C": 13.1}, "other_reactions": [{"equation": "AcOH → OAc* + H*, by O–H scission", "r²SCAN+rVV10": {"reaction_energy_eV": -1.57}, "notes_on_the_results": {"doubts": ["No barrier was found.", "At 250 °C its product mostly falls back."]}}]}}, "inhibitor_layers": {"W(110)": {"molecules_in_the_cell": 11, "molecules_per_nm2": 7.4, "height_Å": 4.7, "bonds_to_the_face": {"O–W": {"for_each_molecule": 1.9, "mean_Å": 2.08}}, "share_of_the_face_hidden_from_above": 0.98, "widest_opening_from_above_Å": 0.5, "widest_opening_with_one_missing_Å": 0.9, "energy_of_adding_the_first_eV": {"r²SCAN+rVV10": -2.27, "rev-vdW-DF2": -2.1, "optB88-vdW": -2.2, "spread": "0.17 eV (7%)"}, "loss_by_heat": {"equation": "C₂H₃O₂* → C₂H₃O* + O*", "doubts": ["An acid's layer on a metal may also decompose by C–H scission, which wasn't searched, and so may go far sooner than this.", "Some of these results are doubtful; see the notes after them."], "top_eV": {"r²SCAN+rVV10": 2.2, "rev-vdW-DF2": 2.13, "optB88-vdW": 2.17, "spread": "0.07 eV (3%)"}, "reaction_energy_eV": {"r²SCAN+rVV10": 2.0, "rev-vdW-DF2": 1.94, "optB88-vdW": 1.96, "spread": "0.06 eV (3%)"}, "vibrations": "calculated and estimated", "log10_rate_of_crossing_its_top_per_molecule_per_second": {"r²SCAN+rVV10": [-12.4, -7.5, -4.1], "rev-vdW-DF2": [-11.5, -6.8, -3.5], "optB88-vdW": [-12.0, -7.2, -3.9], "spread": [0.9, 0.7, 0.6]}, "notes_on_the_results": {"doubts": ["By r²SCAN+rVV10 at 250 °C its product mostly falls back, so its rate of crossing is an upper limit on its decomposing by this path.", "In C₂H₃O₂* → C₂H₃O* + O* nothing was followed to the gas. Its products lie where the path ended, which may be far above their lowest places. So the molecule may decompose nearly as fast as it crosses that top.", "The layer is crowded, in that its weakest molecule gains 1.5 eV less than a lone one in r²SCAN+rVV10. Any one molecule's loss can relieve that, so a fast loss may only thin the layer."]}}, "loss_by_H₂O": {"equation": "C₂H₃O₂* + H₂O → AcOH + OH*", "doubts": ["Some of these results are doubtful; see the notes after them."], "top_eV": {"r²SCAN+rVV10": 1.99, "rev-vdW-DF2": 2.13, "optB88-vdW": 2.13, "spread": "0.14 eV (7%)"}, "reaction_energy_with_the_by_product_in_the_gas_eV": {"r²SCAN+rVV10": 1.15, "optB88-vdW": 1.14}, "the_same_with_the_product_settled_to_a_lower_form_which_the_rates_do_not_use_eV": {"r²SCAN+rVV10": 0.74, "rev-vdW-DF2": 0.55, "optB88-vdW": 0.64, "spread": "0.19 eV (26%)"}, "vibrations": "calculated", "log10_rate_per_molecule_per_second": {"r²SCAN+rVV10": [-23.5, -18.8, -15.6], "rev-vdW-DF2": [-25.2, -20.2, -16.8], "optB88-vdW": [-25.2, -20.1, -16.7], "spread": [1.7, 1.4, 1.2]}, "notes_on_the_results": {"doubts": ["Its saddle is DFT's version of a proposed path's top, and wasn't joined to the reactants and the product, so a higher one may lie on the way.", "The layer is crowded, in that its weakest molecule gains 1.5 eV less than a lone one in r²SCAN+rVV10. Any one molecule's loss can relieve that, so a fast loss may only thin the layer."]}}}, "HfO₂": {"height_Å": 2.2, "bonds_to_the_face": {"C–Hf": {"for_each_molecule": 0.2, "mean_Å": 2.74}, "O–Hf": {"for_each_molecule": 2.4, "mean_Å": 2.26}}, "share_of_the_face_hidden_from_above": 0.95, "widest_opening_with_one_missing_Å": 1.4, "energy_of_adding_the_first_eV": {"r²SCAN+rVV10": -0.66, "rev-vdW-DF2": -0.55, "optB88-vdW": -0.63, "HSE06-D3(BJ)": -0.63, "ωB97M-V": -0.67, "spread": "0.12 eV (18%)"}, "loss_by_H₂O": {"equation": "C₂H₃O₂* + H₂O → AcOH + OH*", "doubts": ["Where a top has no imaginary vibration, its softest one is taken as the reaction's.", "Some of these results are doubtful; see the notes after them."], "top_eV": {"r²SCAN+rVV10": 0.53, "rev-vdW-DF2": 0.6, "optB88-vdW": 0.54, "HSE06-D3(BJ)": 0.61, "ωB97M-V": 0.56, "spread": "0.08 eV (15%)"}, "reaction_energy_with_the_by_product_in_the_gas_eV": {"r²SCAN+rVV10": 0.88, "rev-vdW-DF2": 0.72, "optB88-vdW": 0.86, "ωB97M-V": 0.97}, "vibrations": "calculated", "log10_rate_per_molecule_per_second": {"r²SCAN+rVV10": [-5.6, -4.2, -3.2], "rev-vdW-DF2": [-6.4, -4.9, -3.8], "optB88-vdW": [-5.7, -4.3], "HSE06-D3(BJ)": [-6.5, -5.0, -3.9], "ωB97M-V": [-6.0, -4.5, -3.5]}, "notes_on_the_results": {"doubts": ["Another proposed path, which might be lower, came to nothing in DFT.", "Its top has no imaginary vibration among the atoms that were moved, so it's very flat, or needs more of the face to move.", "The layer is crowded, in that its weakest molecule gains 0.8 eV less than a lone one in r²SCAN+rVV10. Any one molecule's loss can relieve that, so a fast loss may only thin the layer."]}}, "notes_on_the_results": {"doubts": ["At 200 °C, with the inhibitor at 100 Pa and what it gives off at 0.1 Pa, this layer's free energy is about 0.3 eV a cell above that of a layer of 7 molecules, by r²SCAN+rVV10 and a lone molecule's thermal terms. So it would fill only with more of the inhibitor, or less of that gas."]}}}, "precursor_on_a_full_layer": {"W(110)": {"cell": "1.48 nm², with 161 atoms in the slab and its layer, 2×2 k-points and a cutoff of 540 eV", "whole_molecule": {"held_by": "no bond or hydrogen bond, going by distances", "shortest_distances_Å": {"its H to an inhibitor's O": 2.4}, "height_of_its_Hf_above_the_undisturbed_layer's_highest_heavy_atom_Å": 4.4, "bader_charge_of_the_bound_molecule_e": 0.0, "binding_energy_eV": {"r²SCAN+rVV10": -0.6, "rev-vdW-DF2": -0.51, "optB88-vdW": -0.77, "spread": "0.26 eV (43%)"}, "vibrations": "estimated", "desorption": {"log10_rate_constant_per_second": {"r²SCAN+rVV10": ["at once", "at once", "at once"], "rev-vdW-DF2": ["at once", "at once", "at once"], "optB88-vdW": [11.2, 12.7, "at once"]}}}, "fastest_reaction_by_r²SCAN+rVV10_at_250_C": {"equation": "Hf(NMe₂)₄ → C₈H₂₃HfN₄* + H*, by C–H scission", "doubts": ["Some of these results are doubtful; see the notes after them."], "sort": "scission of one of its C–H bonds", "lengths_at_its_top_Å": {"C–H, parting": 1.61}, "barrier_eV": {"r²SCAN+rVV10": 2.64, "rev-vdW-DF2": 2.95, "optB88-vdW": 2.86, "spread": "0.31 eV (12%)"}, "top_eV": {"r²SCAN+rVV10": 2.03, "rev-vdW-DF2": 2.45, "optB88-vdW": 2.09, "spread": "0.42 eV (21%)"}, "reaction_energy_eV": {"r²SCAN+rVV10": 0.89, "rev-vdW-DF2": 1.27, "optB88-vdW": 0.88, "spread": "0.39 eV (44%)"}, "vibrations": "estimated", "log10_prefactor_per_second_at_250_C": 9.1, "notes_on_the_results": {"doubts": ["The search moved inhibitors by up to 2.5 Å across the face, and the energies include that. No barrier to those moves was calculated, so the layer may block more than this shows."]}}, "log10_rate_of_the_fastest_reaction_per_site_per_second": {"r²SCAN+rVV10": [-29.0, -24.7, -21.7], "rev-vdW-DF2": [-34.0, -28.7, -25.0], "optB88-vdW": [-29.7, -25.3, -22.2], "spread": [5.0, 4.0]}}, "HfO₂": {"cell": "1.19 nm², with 145 atoms in the slab and its layer, 1×1 k-points and a cutoff of 540 eV", "whole_molecule": {"held_by": "bonding of its Hf to an inhibitor's O", "shortest_distances_Å": {"its Hf to an inhibitor's O": 2.33}, "height_of_its_Hf_above_the_undisturbed_layer's_highest_heavy_atom_Å": 1.8, "bader_charge_of_the_bound_molecule_e": 0.0, "binding_energy_eV": {"r²SCAN+rVV10": -1.04, "rev-vdW-DF2": -0.87, "optB88-vdW": -1.19, "HSE06-D3(BJ)": -1.01, "ωB97M-V": -1.14, "spread": "0.32 eV (31%)"}, "vibrations": "estimated", "desorption": {"log10_prefactor_per_second_at_250_C": 20.9, "log10_rate_constant_per_second": {"r²SCAN+rVV10": [9.7, 11.8, "at once"], "rev-vdW-DF2": [11.7, "at once", "at once"], "optB88-vdW": [7.9, 10.4, 12.1], "HSE06-D3(BJ)": [10.1, 12.2, "at once"], "ωB97M-V": [8.6, 10.9, 12.5], "spread": [3.8, null, null]}}}, "reactions": "The layer leaves no site for exchange of its NMe₂ with the face's O–H. The layer leaves no site for a reaction in which the face's O–H bond parts. The clean face's reaction Hf(NMe₂)₄ → Hf(NMe₂)₃* + NMe₂* wasn't searched here. The products of an attack at the O that anchors the inhibitor, with a ligand going to the face's Hf didn't keep their bonds as DFT relaxed them."}}, "precursor_on_a_layer_with_one_molecule_missing": {"W(110)": {"cell": "1.48 nm², with 154 atoms in the slab and its layer, 2×2 k-points and a cutoff of 540 eV", "whole_molecule": {"held_by": "no bond or hydrogen bond, going by distances", "shortest_distances_Å": {"its H to an inhibitor's H": 2.16}, "height_of_its_Hf_above_the_undisturbed_layer's_highest_heavy_atom_Å": 4.2, "bader_charge_of_the_bound_molecule_e": 0.01, "binding_energy_eV": {"r²SCAN+rVV10": -0.54, "rev-vdW-DF2": -0.44, "optB88-vdW": -0.7, "spread": "0.26 eV (48%)"}, "vibrations": "estimated", "desorption": {"log10_rate_constant_per_second": {"r²SCAN+rVV10": ["at once", "at once", "at once"], "rev-vdW-DF2": ["at once", "at once", "at once"], "optB88-vdW": [12.0, "at once", "at once"]}}}, "fastest_reaction_by_r²SCAN+rVV10_at_250_C": {"equation": "Hf(NMe₂)₄ → C₈H₂₃HfN₄* + H*, by C–H scission", "doubts": ["Some of these results are doubtful; see the notes after them."], "sort": "scission of one of its C–H bonds", "lengths_at_its_top_Å": {"C–H, parting": 1.98}, "barrier_eV": {"r²SCAN+rVV10": 2.2, "rev-vdW-DF2": 2.34, "optB88-vdW": 2.26, "spread": "0.14 eV (6%)"}, "vibrations": "estimated", "log10_prefactor_per_second_at_250_C": 10.9, "notes_on_the_results": {"doubts": ["By r²SCAN+rVV10 at 250 °C its H could return within a second, so its rate holds only if that H is carried off.", "Its product has a HfC₈H₂₃N₄ with no bond to the face or the layer. Whether that would stay wasn't calculated."]}}}}, "comparison": {"about": "These are calculated steps on ideal slabs, and no forecast of whether or where a film grows, even where the methods agree. A rule that we built on such steps called 22 of 50 published cases of selective deposition rightly (44%), where always saying “no selectivity” gets 25. What follows comes from the same states as the rates above. The precursor's uptake is how often an empty site gains it for at least a second. Where the bound molecule stays that long, every collision is assumed to count, less any that a calculated saddle before that state turns back. Otherwise it's the collisions times the chance of its likeliest reaction that leaves its central atom there. It has a range where a product can fall back or carry that atom off, or where the whole molecule, if it ignored its neighbours, would fill most sites but leaves within a second, as the further step that uses that state up takes a second or no time. Where r²SCAN+rVV10 has a by-product leave within that second, its calculated exit is the further step, and gives no range. By our own criterion the inhibitor stays where a lone molecule takes the layer's form within 100 s at 100 Pa, and then can't return to the gas within a second. A form that loses an H to a metal, or an acidic one to a bare metallic nitride's N or a metal's adsorbed O (whose hop to the metal is assumed), stays instead unless it's over 0.2 eV uphill in free energy, with that H adsorbed or gone as H₂ at 0.1 Pa, and always where we lack the H's energy. The layer is then taken to be complete, unless heat removes one of its molecules, or takes one over the top of a scission on a metal (other than a β hydrogen's), within a second, which may only thin it, and the precursor then has no rate. Nor has it where a form that wouldn't last crosses such a top, or loses one of two fragments other than H, sooner than it returns to the gas. Otherwise, where no form stays the surface is taken to be clean, though a few molecules may still break there, and where only another form does, whose layer wasn't calculated, the precursor has no rate. A layer is full by our own cut-off on what a further molecule gains, and a missing molecule's site is as it was before the inhibitor came. Further bonds, cross-links and reactions of a molecule's leftover ligands are left out, and only a few sorts of loss were searched. A form that has given off a by-product is assumed not to return, though on a hydroxylated oxide it might, by taking a neighbouring OH's proton.", "the_inhibitor's_fate": {"W(110)": {"note": "These leave out a possible way of decomposing, which wasn't searched.", "r²SCAN+rVV10": ["stays", "stays", "stays"], "rev-vdW-DF2": ["stays", "stays", "stays but may not fill its layer"], "optB88-vdW": ["stays", "stays", "stays"]}, "HfO₂": {"note": "These leave out its decomposition, which has no calculated rate.", "r²SCAN+rVV10": ["stays but may not fill its layer", "stays but may not fill its layer", "stays but may not fill its layer"], "rev-vdW-DF2": ["stays but may not fill its layer", "stays but may not fill its layer", "stays but may not fill its layer"], "optB88-vdW": ["stays", "stays", "stays"], "HSE06-D3(BJ)": ["stays but may not fill its layer", "stays but may not fill its layer", "stays but may not fill its layer"], "ωB97M-V": ["stays but may not fill its layer", "stays but may not fill its layer", "stays"]}}, "log10_of_the_precursor's_uptake_on_W(110)_over_that_on_HfO₂": {"without the inhibitor": {"r²SCAN+rVV10": [0.0, 0.0, 0.0], "rev-vdW-DF2": [0.0, 0.0, 0.2], "optB88-vdW": [0.0, 0.0, 0.0], "spread": [0.0, 0.0, 0.2]}}, "at_250_C": {"the inhibitor": "By r²SCAN+rVV10, on W(110) the inhibitor stays, and on HfO₂ it stays but may not fill its layer. On W(110) the layer may decompose far sooner than calculated, by a scission that wasn't searched. On HfO₂ the full layer's free energy is about 0.3 eV a cell above that of 7 of its 8 molecules, with its by-product at 0.1 Pa, so it may not fill. On HfO₂ no rate is given for the layer's loss by heat. The film's own surface is like HfO₂, so in this model further doses of the inhibitor would fare on the film as they do there.", "without the inhibitor": "By r²SCAN+rVV10, on W(110) the precursor binds by 4.0 eV and stays, and is assumed to be taken up at every collision, which is an upper limit, as any barrier on its way in is left out. On HfO₂ the precursor is taken up by reacting (O–H* + Hf(NMe₂)₄ → O–Hf(NMe₂)₃* + HNMe₂), at about 10^4 s⁻¹. Its calculated uptake is within tenfold on the two by all 3 methods. It's over 1 s⁻¹ on both by all 3 methods."}}, "run_times": {"about": "Measured hours of all the calculations that this pair draws on, most of which other records share. A card is a GPU.", "programs": ["dft", "dft", "PET-MAD-S 1.6.0", "simple-dftd3 1.7"], "r²SCAN+rVV10": {"core_hours": 1427.28, "card_hours": 0.02}, "rev-vdW-DF2": {"core_hours": 177.09}, "optB88-vdW": {"core_hours": 162.14}, "HSE06-D3(BJ)": {"core_hours": 7.78, "card_hours": 0.3}, "ωB97M-V": {"core_hours": 29.81, "card_hours": 0.62}, "searches, and other runs": {"core_hours": 771.93, "card_hours": 0.33}}}